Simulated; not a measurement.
{"formula": "Cs2NaGa3F12", "space_group": "R-3m", "property": "spin–orbit splittings at the band edges", "method": {"name": "r²SCAN with spin–orbit coupling", "program": "dft", "known_error": "In our tests on 11 semiconductors with no atom heavier than tellurium, r²SCAN's split-off energies were typically 5% under the measured ones (in Carrier and Wei, arXiv:cond-mat/0403409), while its gaps are usually too narrow, and its spin splittings have had only one test against measurement (Sakano et al., arXiv:1205.3005)."}, "notes": ["The bands, and so the gap, were made self-consistent with spin–orbit coupling, with no atom moved.", "The crystal has an inversion, which with time reversal keeps every level twofold, so no band's spins are split.", "Coordinates of k are in the reciprocal axes of the conventional cell.", "The remaining notes are on the crystal's structure and ground state.", "The gap of a halide in r²SCAN is typically 25 to 35% too narrow, by our tests."], "structure": {"cell": {"a": 7.329, "c": 18.196}, "sites": [["Cs", "6c", 0, 0, 0.3777], ["Na", "3a", 0, 0, 0], ["Ga", "9d", 0.5, 0, 0.5], ["F", "18h", 0.1278, 0.8722, 0.1758], ["F", "18h", 0.1514, 0.8486, 0.9333]], "relaxed_in": "r²SCAN", "starting_structure": "a calculated one from the Alexandria database"}, "values": {"r²SCAN_gap_without_the_coupling_eV": 6.6, "r²SCAN_gap_with_the_coupling_eV": 6.59, "valence_top_at": "zone-boundary point k = (0, 0, 1.5)", "conduction_bottom_at": "Γ", "valence_spin_splitting_meV": 0, "valence_spin_splitting_coefficient_α_eV_Å": 0, "conduction_spin_splitting_meV": 0, "conduction_spin_splitting_coefficient_α_eV_Å": 0}, "ground_state": {"method": "r²SCAN", "program": "dft", "energy_above_hull_meV_per_atom": 0, "magnetic_order": "none"}, "notes_on_the_results": {"notes": ["Without the coupling, neither edge is a threefold level that lies clear of the other bands, so no split-off energy is given."]}, "run_times": {"this_property": ["r²SCAN+SOC single point with band energies (18 atoms, 50 k-points, with a search for the band edges over many further k-points): 26 s on 16 vCPUs (Intel Xeon)."]}}